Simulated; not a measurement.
{"formula": "Sc3Ga4", "space_group": "Immm", "property": "magnetic ground state among collinear orders", "method": {"name": "r²SCAN", "program": "dft", "known_error": "On metals with no moment on V to Ni or in an f shell in our tests, it told rightly whether a magnet has a net moment or is an antiferromagnet in 4 of 7, gave moments to 7 of 18 that have no magnetic order, and made weak magnets' moments several times too large. Its competing phases and elements may have used any of our builds. Put on one zero, their energies agreed within 0.13 meV per atom in nine of ten, but about one magnetic run in fifty ended in another state."}, "notes": ["The moments are spins alone, and a site's is that within a sphere whose radius is about 0.4 of its atom's shortest bond.", "A label such as Sc2 counts that element's sites, in the structure's order.", "r²SCAN can give a metal moments that are too large, or that the real one lacks, and can choose the wrong order."], "caution": "Some of these results are doubtful; see the notes after them.", "structure": {"cell": {"a": 3.479, "b": 4.139, "c": 18.136}, "sites": [["Sc", "2a", 0, 0, 0], ["Sc", "4j", 0.5, 0, 0.3056], ["Ga", "4i", 0, 0, 0.4328], ["Ga", "4j", 0.5, 0, 0.1461]], "relaxed_in": "r²SCAN", "starting_structure": "a calculated one from the Alexandria database"}, "values": {"magnetic_order": "antiferromagnetic", "kind_of_order_is_decided_in_this_method": false, "net_moment_μB_per_formula_unit": 0.0, "site_moments_μB": {"Sc2": [0.22, -0.22]}, "list_of_orders": [{"order": "parallel spins", "energy_meV_per_magnetic_atom": 0}, {"order": "the ground state's order (spins opposed in all of the Sc2–Sc2 pairs at 7.07 Å)", "energy_meV_per_magnetic_atom": 1.7}, {"order": "no moments", "energy_meV_per_magnetic_atom": 27}]}, "ground_state": {"method": "r²SCAN", "program": "dft", "energy_above_hull_meV_per_atom": 28}, "notes_on_the_results": {"notes": ["By their coarse meshes of k-points, the list's energies can be several meV off.", "The magnetic order is undecided, since the lowest states are too close to rank with confidence. One of them has a net moment of 0.9 μB per formula unit, and the values are for another. Spins are parallel out to 6.96 Å, and opposed in all of the Sc2–Sc2 pairs at 7.05 Å and in all at 7.86 Å. The spins form (001) layers 2.0 to 7.1 Å apart, two up and two down.", "This is the lowest state found from 11 collinear starts. The list's distances and energies, per magnetic atom, are from rougher runs with fewer k-points, on the structure relaxed from parallel spins. With the two compared states relaxed and with the full k-points, this state lies 0.8 meV per magnetic atom below parallel spins. The atoms that count as magnetic here are 2/3 of the Sc."]}}